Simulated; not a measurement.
{"formula": "TiAu4Zn", "space_group": "C2/m", "property": "relaxed structure and formation energy", "method": {"name": "r²SCAN", "program": "our DFT code", "known_error": "On alloys and other crystals with few anions or none in our tests, it missed measured formation enthalpies by 0.05 eV per atom and volumes by 1.5% on average. Its competing phases and elements may have used any of our builds. Put on one zero, their energies agreed within 0.13 meV per atom in nine of ten, but about one magnetic run in fifty ended in another state."}, "notes": ["A learned potential took the relaxation's first steps, and DFT finished it. No distortion of lower symmetry was looked for, except any that an order of spins or orbitals brings, so the crystal may be unstable against one.", "The values with spin–orbit coupling rest on a further run, with no atom moved. All the others leave it out. In our tests on six compounds, our DFT code and VASP differed by 0.01 eV per atom on average in the coupling's effect on the formation energy.", "The hull is built from a list of measured and predicted phases of these elements, in the same method. Most of those were relaxed by a learned potential and then loosely by DFT, which in a few left the potential's cell as it was.", "In our tests the cohesive energies of 22 transition metals missed by 0.4 eV per atom on average, and a compound carries its elements' errors in proportion.", "The states at the Fermi level are averaged over about 0.1 eV.", "A label such as Au1 counts that element's sites, in the structure's order.", "The formation energy is relative to ω-Ti (lower in r²SCAN than its usual form), fcc Au and hcp Zn.", "Our list of phases has no other structure of this formula, so none was compared."], "structure": {"cell": {"a": 9.234, "b": 3.455, "c": 6.645, "beta": 109.61}, "sites": [["Ti", "2a", 0, 0, 0], ["Au", "4i", 0.3336, 0, 0.1668], ["Au", "4i", 0.3461, 0, 0.6679], ["Zn", "2c", 0, 0, 0.5]], "relaxed_in": "r²SCAN", "before_relaxation": {"source": "a calculated one from the Alexandria database", "space_group": "C2/m", "cell": {"a": 9.381, "b": 3.446, "c": 6.758, "beta": 109.74}, "sites": [["Ti", "2a", 0, 0, 0], ["Au", "4i", 0.3337, 0, 0.1665], ["Au", "4i", 0.3467, 0, 0.669], ["Zn", "2c", 0, 0, 0.5]]}}, "values": {"formation_energy_eV_per_atom": -0.321, "energy_above_hull_meV_per_atom": 13, "cohesive_energy_eV_per_atom": 3.63, "band_gap_eV": 0.0, "states_at_fermi_level_per_eV_per_atom": 0.35, "unenhanced_sommerfeld_coefficient_mJ_per_K2_per_mol_of_atoms": 0.83, "density_g_per_cm3": 14.99, "volume_Å3_per_atom": 16.64, "magnetic_order": "none", "formation_energy_with_spin_orbit_eV_per_atom": -0.342, "band_gap_with_spin_orbit_eV": 0.0, "states_at_fermi_level_with_spin_orbit_per_eV_per_atom": 0.35, "dimensions_of_bonding": 3, "is_polar": false, "nearest_neighbours_Å": {"Au–Zn": 2.7, "Ti–Au": 2.78}, "neighbours": {"Ti": "10 Au (4 at 2.78, 4 at 2.79 and 2 at 2.90 Å), 2 Zn at 3.32 Å and 2 Ti at 3.45 Å", "Au1": "3 Ti (2 at 2.78 and 1 at 2.90 Å), 9 Au (5 at 2.79 to 2.86 and 4 at 3.29 to 3.45 Å) and 2 Zn at 2.82 Å", "Au2": "3 Zn (2 at 2.70 and 1 at 3.01 Å), 2 Ti at 2.79 Å and 9 Au (5 at 2.79 to 2.91 and 4 at 3.29 to 3.45 Å)", "Zn": "10 Au (4 at 2.70, 4 at 2.82 and 2 at 3.01 Å)"}, "shortest_distances_of_other_pairs_Å": {"Zn–Zn": 3.45}, "lowest_mixture_of_other_formulas": [{"formula": "TiAu2", "space_group": "Cmcm", "share_of_atoms": 0.5, "formation_energy_eV_per_atom": -0.489, "structure_is_from": "our own calculations"}, {"formula": "Au5Zn3", "space_group": "Ibam", "share_of_atoms": 0.333, "formation_energy_eV_per_atom": -0.192, "structure_is_from": "the Materials Project"}, {"formula": "Au3Zn", "space_group": "Cmce", "share_of_atoms": 0.167, "formation_energy_eV_per_atom": -0.149, "structure_is_from": "the Materials Project"}], "energy_above_that_mixture_meV_per_atom": 13}, "notes_on_the_results": {"notes": ["No lower state came from starting with parallel or opposed spins."]}, "run_times": {"relaxation_and_ground_state": ["The learned potential PET-MAD, first guess at the structure, which DFT may not use (6 atoms): 14 s on 4 vCPUs (AMD EPYC).", "Our DFT code, r²SCAN single point, 8 runs (6 atoms): from 10 s (400 k-points, light settings) to 23 s (972 k-points) on 4 vCPUs (AMD EPYC), summing to 2.1 min.", "Our DFT code, r²SCAN single point, 4 runs (12 atoms, 200 k-points, spin-polarised, light settings): 11 to 21 s each on 16 vCPUs (AMD EPYC), summing to 65 s.", "Our DFT code, r²SCAN relaxation, 2 runs (6 atoms): 13 s (450 k-points, 6 steps) and 17 s (400 k-points, 10 steps) on 16 vCPUs (AMD EPYC).", "Our DFT code, r²SCAN single point with band energies (6 atoms, 480 k-points, bands at 593 k-points): 11 s on 16 vCPUs (AMD EPYC).", "Our DFT code, r²SCAN single point with density of states (6 atoms, 225 k-points, 1,800-point k-mesh for the density of states): 10 s on 16 vCPUs (AMD EPYC).", "Our DFT code, r²SCAN+SOC single point with density of states (6 atoms, 225 k-points, 1,800-point k-mesh for the density of states): 25 s on 16 vCPUs (AMD EPYC).", "Together these used 47 vCPU-minutes."]}}